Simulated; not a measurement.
{"formula": "Ta3C2", "space_group": "R-3m", "property": "relaxed structure and formation energy", "method": {"name": "r²SCAN", "program": "dft", "known_error": "On alloys and other crystals with few anions or none in our tests, it missed measured formation enthalpies by 0.05 eV per atom and volumes by 1.5% on average. Its competing phases and elements may have used any of our builds. Put on one zero, their energies agreed within 0.13 meV per atom in nine of ten, but about one magnetic run in fifty ended in another state."}, "notes": ["A learned potential took the relaxation's first steps, and DFT finished it. No distortion of lower symmetry was looked for, except any that an order of spins or orbitals brings, so the crystal may be unstable against one.", "The values with spin–orbit coupling rest on a further run, with no atom moved. All the others leave it out.", "The hull is built from a list of measured and predicted phases of these elements, in the same method. Most of those were relaxed by a learned potential and then loosely by DFT, which in a few left the potential's cell as it was.", "In our tests the cohesive energies of 22 transition metals missed by 0.4 eV per atom on average, and a compound carries its elements' errors in proportion.", "The states at the Fermi level are averaged over about 0.1 eV.", "A label such as Ta1 counts that element's sites, in the structure's order.", "The formation energy is relative to bcc Ta and graphite."], "structure": {"cell": {"a": 3.134, "c": 22.419}, "sites": [["Ta", "3a", 0, 0, 0], ["Ta", "6c", 0, 0, 0.2207], ["C", "6c", 0, 0, 0.3919]], "relaxed_in": "r²SCAN", "before_relaxation": {"source": "a calculated one from the Alexandria database", "space_group": "R-3m", "cell": {"a": 3.147, "c": 22.539}, "sites": [["Ta", "3a", 0, 0, 0], ["Ta", "6c", 0, 0, 0.2208], ["C", "6c", 0, 0, 0.392]]}}, "values": {"formation_energy_eV_per_atom": -0.707, "energy_above_hull_meV_per_atom": 3, "cohesive_energy_eV_per_atom": 8.53, "band_gap_eV": 0.0, "states_at_fermi_level_per_eV_per_atom": 0.24, "unenhanced_sommerfeld_coefficient_mJ_per_K2_per_mol_of_atoms": 0.58, "density_g_per_cm3": 14.81, "volume_Å3_per_atom": 12.72, "magnetic_order": "none", "formation_energy_with_spin_orbit_eV_per_atom": -0.71, "band_gap_with_spin_orbit_eV": 0.0, "states_at_fermi_level_with_spin_orbit_per_eV_per_atom": 0.24, "dimensions_of_bonding": 3, "is_polar": false, "nearest_neighbours_Å": {"Ta–C": 2.18}, "neighbours": {"Ta1": "6 C at 2.24 Å and 12 Ta (6 at 3.11 and 6 at 3.13 Å) [TaC₆ octahedron]", "Ta2": "3 C at 2.18 Å and 12 Ta (3 at 3.02, 3 at 3.11 and 6 at 3.13 Å)", "C": "6 Ta (3 at 2.18 and 3 at 2.24 Å)"}, "lowest_mixture_of_other_formulas": [{"formula": "Ta4C3", "space_group": "R-3m", "share_of_atoms": 0.7, "formation_energy_eV_per_atom": -0.715, "structure_is_from": "our own calculations"}, {"formula": "Ta2C", "space_group": "P-3m1", "share_of_atoms": 0.3, "formation_energy_eV_per_atom": -0.698, "structure_is_from": "the Materials Project"}], "energy_above_that_mixture_meV_per_atom": 3}, "notes_on_the_results": {"notes": ["Through its 6 C, Ta1 shares edges with 12 Ta, and corners with 6 Ta (Ta–C–Ta 178°). Through its 3 C, Ta2 shares edges with 3 Ta, and corners with 9 Ta (Ta–C–Ta 92 to 178°).", "Another structure of this formula, one from the Materials Project in space group P-3m1, lies 20 meV per atom above the crystal.", "The relaxed crystal is itself among the listed phases, one from Alexandria.", "No lower state came from starting with parallel spins."]}, "run_times": {"relaxation_and_ground_state": ["The learned potential PET-MAD, first guess at the structure, which DFT may not use (5 atoms): 13 s on 4 vCPUs (AMD EPYC).", "r²SCAN single point, 5 runs (5 atoms): from 5 s (169 k-points, spin-polarised) to 7 s (1,728 k-points) on 4 vCPUs (AMD EPYC), summing to 29 s.", "r²SCAN relaxation (5 atoms, 722 k-points, 5 steps): 9 s on 4 vCPUs (AMD EPYC).", "r²SCAN relaxation (5 atoms, 1,728 k-points, 4 steps): 6 s on 16 vCPUs (AMD EPYC).", "r²SCAN single point with band energies (5 atoms, 784 k-points, bands at 373 k-points): 12 s on 4 vCPUs (AMD EPYC).", "r²SCAN single point with density of states (5 atoms, 432 k-points, 3,456-point k-mesh for the density of states): 7 s on 4 vCPUs (AMD EPYC).", "r²SCAN+SOC single point with density of states (5 atoms, 432 k-points, 3,456-point k-mesh for the density of states): 10 s on 16 vCPUs (AMD EPYC).", "Together these used 8.9 vCPU-minutes."]}}